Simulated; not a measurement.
{"formula": "CuGaO2", "space_group": "R-3m", "property": "band gap under pressure", "method": {"name": "r²SCAN, from cells of slightly less and more volume with the shape and atoms relaxed, at 0 K", "program": "dft", "known_error": "In our tests of r²SCAN on nine mostly stiff crystals without moments, the gap's dE/d ln V was on average 1.0 eV from the measured one and its dE/dP 7 meV per GPa, though a soft crystal's error per GPa can be many times that."}, "notes": ["The remaining notes are on the crystal's structure and ground state.", "r²SCAN puts Cu's and Ag's filled d levels too high, so such a compound's gap is typically 0.8 to 1.5 eV too narrow, and can close."], "values": {"gap_slope_with_pressure_meV_per_GPa": 26.3, "gap_slope_with_log_volume_eV": -4.38, "least_direct_gap_slope_with_log_volume_eV": -5.4, "hydrostatic_bulk_modulus_GPa": 167}, "measured": ["The measured bulk modulus is 202 ± 15 GPa, by x-ray diffraction under pressure (quoted by Garg et al., arXiv:1409.3333, 2014).", "Crystals usually soften as they warm, so a modulus that is measured at room temperature tends to lie below the true one at 0 K.", "Measured: bulk modulus 202 GPa (delafossite, powder)."], "structure": {"cell": {"a": 2.966, "c": 17.148}, "sites": [["Cu", "3a", 0, 0, 0], ["Ga", "3b", 0, 0, 0.5], ["O", "6c", 0, 0, 0.1079]], "relaxed_in": "r²SCAN", "starting_structure": "a calculated one from the Materials Project"}, "ground_state": {"method": "r²SCAN", "program": "dft", "energy_above_hull_meV_per_atom": 0, "band_gap_eV": 1.3, "magnetic_order": "none"}, "notes_on_the_results": {"notes": ["With 2% less and more volume (steps of 0.02 in ln V), and the shape and atoms relaxed, the pressure changes by +3.47 and −3.19 GPa, which is a bulk modulus of 167 GPa. Each 1% of volume changes a by 0.43% and c by 0.15%.", "The r²SCAN gap changes by +87 meV when squeezed and by −88 meV when stretched, so dE/d ln V is −4.38 eV and dE/dP is 26.3 meV per GPa.", "The least direct gap changes by +108 meV when squeezed and by −108 meV when stretched, so its dE/d ln V is −5.40 eV and its dE/dP is 32.4 meV per GPa."]}, "run_times": {"this_property": ["r²SCAN relaxation in a fixed cell, 5 runs (4 atoms, 1,323 k-points): from 4 s (1 step) to 26 s (3 steps) on 4 vCPUs, summing to 74 s.", "r²SCAN single point with band energies, 3 runs (4 atoms, 256 k-points, bands at 52 k-points): 1 to 5 s each on 4 vCPUs (AMD EPYC), summing to 8 s.", "Together these used 5.5 vCPU-minutes."]}}